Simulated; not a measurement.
{"formula": "ZrIrIn2", "space_group": "Cmcm", "property": "relaxed structure and formation energy", "method": {"name": "r²SCAN", "program": "dft", "known_error": "On alloys and other crystals with few anions or none in our tests, it missed measured formation enthalpies by 0.05 eV per atom and volumes by 1.5% on average. Its competing phases and elements may have used any of our builds. Put on one zero, their energies agreed within 0.13 meV per atom in nine of ten, but about one magnetic run in fifty ended in another state."}, "notes": ["A learned potential took the relaxation's first steps, and DFT finished it. No distortion of lower symmetry was looked for, except any that an order of spins or orbitals brings, so the crystal may be unstable against one.", "The values with spin–orbit coupling rest on a further run, with no atom moved. All the others leave it out.", "The hull is built from a list of measured and predicted phases of these elements, in the same method. Most of those were relaxed by a learned potential and then loosely by DFT, which in a few left the potential's cell as it was.", "In our tests the cohesive energies of 22 transition metals missed by 0.4 eV per atom on average, and a compound carries its elements' errors in proportion.", "The states at the Fermi level are averaged over about 0.1 eV.", "The formation energy is relative to ω-Zr (lower in r²SCAN than its usual form), fcc Ir and tetragonal In.", "Our list of phases has no other structure of this formula, so none was compared."], "values": {"formation_energy_eV_per_atom": -0.485, "energy_above_hull_meV_per_atom": 93, "cohesive_energy_eV_per_atom": 4.89, "band_gap_eV": 0.0, "states_at_fermi_level_per_eV_per_atom": 0.22, "unenhanced_sommerfeld_coefficient_mJ_per_K2_per_mol_of_atoms": 0.53, "density_g_per_cm3": 10.44, "volume_Å3_per_atom": 20.4, "magnetic_order": "none", "formation_energy_with_spin_orbit_eV_per_atom": -0.479, "band_gap_with_spin_orbit_eV": 0.0, "states_at_fermi_level_with_spin_orbit_per_eV_per_atom": 0.24, "dimensions_of_bonding": 3, "is_polar": false, "nearest_neighbours_Å": {"Zr–Ir": 2.67, "Ir–In": 2.78}, "neighbours": {"Zr": "3 Ir (2 at 2.67 and 1 at 3.29 Å, the nearest two 87° apart), 10 In (4 at 3.22, 4 at 3.27 and 2 at 3.56 Å) and 2 Zr at 3.68 Å", "Ir": "3 Zr (2 at 2.67 and 1 at 3.29 Å) and 6 In (4 at 2.78 and 2 at 2.80 Å)", "In": "3 Ir (2 at 2.78 and 1 at 2.80 Å), 4 In (1 at 2.96, 2 at 3.12 and 1 at 3.43 Å) and 4 Zr (2 at 3.22 and 2 at 3.27 Å)"}, "shortest_distances_of_other_pairs_Å": {"Ir–Ir": 3.68}, "lowest_mixture_of_other_formulas": [{"formula": "Zr3Ir2In3", "space_group": "P-62m", "share_of_atoms": 0.667, "formation_energy_eV_per_atom": -0.732, "structure_is_from": "OQMD"}, {"formula": "IrIn3", "space_group": "Pnma", "share_of_atoms": 0.333, "formation_energy_eV_per_atom": -0.269, "structure_is_from": "the Materials Project"}], "energy_above_that_mixture_meV_per_atom": 93}, "structure": {"cell": {"a": 3.68, "b": 10.434, "c": 8.499}, "sites": [["Zr", "4c", 0, 0.0649, 0.25], ["Ir", "4c", 0, 0.7498, 0.25], ["In", "8f", 0, 0.3639, 0.0484]], "relaxed_in": "r²SCAN", "before_relaxation": {"source": "a calculated one from the Alexandria database", "space_group": "Cmcm", "cell": {"a": 3.663, "b": 10.582, "c": 8.571}, "sites": [["Zr", "4c", 0, 0.0629, 0.25], ["Ir", "4c", 0, 0.7489, 0.25], ["In", "8f", 0, 0.3647, 0.0477]]}}, "notes_on_the_results": {"notes": ["No lower state came from starting with parallel spins."]}, "run_times": {"relaxation_and_ground_state": ["The learned potential PET-MAD, first guess at the structure, which DFT may not use (8 atoms): 14 s on 4 vCPUs (AMD EPYC).", "r²SCAN single point, 5 runs (8 atoms): from 16 s (192 k-points, light settings) to 39 s (600 k-points) on 4 vCPUs (Intel Xeon), summing to 2.3 min.", "r²SCAN relaxation, 2 runs (8 atoms): 10 s (240 k-points, 7 steps) and 15 s (600 k-points, 5 steps) on 16 vCPUs.", "r²SCAN single point with band energies (8 atoms, 288 k-points, bands at 238 k-points): 16 s on 16 vCPUs (Intel Xeon).", "r²SCAN single point with density of states (8 atoms, 108 k-points, 864-point k-mesh for the density of states): 30 s on 4 vCPUs (Intel Xeon).", "r²SCAN+SOC single point with density of states (8 atoms, 108 k-points, 864-point k-mesh for the density of states): 19 s on 16 vCPUs (AMD EPYC).", "Together these used 28 vCPU-minutes."]}}